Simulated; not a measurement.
{"formula": "SiO2", "space_group": "P4_32_12", "property": "surface energy and band edges", "of": {"face": "(0 0 1)", "termination": "half a plane of O, with half a plane of O at 0.44 Å, O at 0.92 Å, 3 Si at 1.33 Å, O at 1.74 Å, 2 O at 2.19 Å, 2 O at 2.63 Å, O at 3.08 Å, 3 Si at 3.49 Å, O at 3.91 Å, 2 O at 4.35 Å, 2 O at 4.79 Å, O at 5.24 Å, 3 Si at 5.65 Å, O at 6.07 Å and 2 O at 6.51 Å beneath it as cut"}, "method": {"name": "r²SCAN on a slab, with HSE06 for the band edges that are marked so", "program": "dft", "known_error": "In our tests on ten faces, ionisation energies were on average 0.4 eV off in HSE06 and 0.8 in r²SCAN, and up to 1.1 and 1.7 too low (MgO), and seven faces' affinities 0.3 and 0.4 eV off on average, and up to 0.9 and 1.2; the surface energy is untested."}, "notes": ["The band edges are the crystal's own, and leave out the face's states in the gap.", "The cut isn't flat, but goes round some atoms.", "The cut breaks 7.1 Si–O (1.61 Å) bonds per nm², for the two new faces together.", "The slab is bare and stoichiometric. A learned potential (PET-OMat) chose its cut and starting positions, from which r²SCAN relaxed it, with its middle held. A reconstruction may have been missed.", "The remaining notes are on the crystal's structure and ground state.", "A real form can lie above another if it is made at high pressure or temperature. DFT can also misrank two forms, as r²SCAN puts rutile above anatase, and hcp Co above bcc.", "The gap in r²SCAN is typically 20 to 30% too narrow, by our tests."], "caution": "Some of these results are doubtful; see the notes after them.", "structure": {"cell": {"a": 7.527, "c": 8.645}, "sites": [["Si", "4a", 0.085, 0.085, 0], ["Si", "8b", 0.1194, 0.6749, 0.999], ["O", "8b", 0.0576, 0.3753, 0.404], ["O", "8b", 0.1191, 0.8836, 0.4521], ["O", "8b", 0.1359, 0.2057, 0.1469]], "relaxed_in": "r²SCAN", "starting_structure": "a measured one from the Crystallography Open Database", "slab": {"atoms": 108, "thickness_A": 25.9, "surface_cell": {"a": 7.53, "b": 7.53, "gamma": 90.0}}}, "values": {"surface_energy_J_per_m2": 2.38, "ionisation_energy_eV": 10.07, "electron_affinity_eV": 3.72, "ionisation_energy_hse06_eV": 11.0, "electron_affinity_hse06_eV": 3.43, "gap_at_face_eV": 2.72, "filled_surface_states_above_valence_top_eV": 2.5, "empty_surface_states_below_conduction_bottom_eV": 1.14, "tensile_surface_stress_averaged_over_directions_N_per_m": 2.0, "outer_atoms_move_out_from_slab_middle_A": {"O": -0.67}}, "measured": ["Measured on SiO2 (phase not stated): electron affinity 0.9 eV.", "Measured on SiO2 (amorphous): electron affinity 0.9 eV (298 K).", "Measured on SiO2 (amorphous): electron affinity 0.9 eV (300 K, approximate).", "Measured on SiO2 (amorphous): ionisation energy 9.4 eV.", "Measured on SiO2 (amorphous): mean surface energy 0.259 J/m² (296 K, surface in air, HF solution calorimetry).", "Measured on SiO2 (amorphous): mean surface energy 0.259 J/m² (296 K, heat of solution).", "Measured on SiO2 (phase not stated): mean surface energy 0.3 J/m²."], "ground_state": {"method": "r²SCAN", "program": "dft", "energy_above_hull_meV_per_atom": 11, "magnetic_order": "none"}, "notes_on_the_results": {"notes": ["Relaxing moves O atoms by up to 2.6 Å, so the values are of a face that has rearranged, and may no longer end as it was cut.", "Those states suggest that broken Si–O bonds are left dangling, and a face that rebonds can have a far lower energy and other band edges.", "The gap is wider than any in our tests, so the band edges may be off by more than in those.", "The surface stress isn't converged with thickness: a thinner slab gives 1.5 N/m.", "The remaining notes are on the crystal's structure and ground state.", "The crystal lies 11 meV per atom above another structure of this formula, a measured one (COD 9005017) in space group P3_221."]}, "run_times": {"this_property": ["The learned potential PET-OMat, first guess at the structure, which DFT may not use (36 atoms): 14 s on 4 vCPUs (AMD EPYC).", "The learned potential PET-OMat, screening and relaxations of candidate slabs, 4 runs: from 3.0 min (at most 128 atoms, 1 face) to 20 min (at most 200 atoms, 7 faces) on 16 vCPUs (AMD EPYC), summing to 37 min.", "r²SCAN relaxation in a fixed cell, 8 runs (cell with vacuum): from 4.5 min (72 atoms, 6 k-points, 8 steps) to 25 min (72 atoms, 6 k-points, 30 steps) on 16 vCPUs, summing to 2.1 h.", "r²SCAN single point, 12 runs: from 12 s (72 atoms, 4 k-points, cell with vacuum) to 2.2 min (72 atoms, 16 k-points, cell with vacuum) on 16 vCPUs, summing to 12 min.", "r²SCAN single point, 3 runs (36 atoms): from 15 s (3×3×3 k-mesh) to 28 s (36 k-points) on 4 vCPUs (Intel Xeon), summing to 71 s.", "r²SCAN single point with band energies, 3 runs (108 atoms, cell with vacuum): from 6.9 min (6 k-points, bands at 14 k-points) to 9.3 min (9 k-points, bands at 16 k-points) on 16 vCPUs, summing to 24 min.", "r²SCAN single point with band energies (36 atoms, 3×3×3 k-mesh, bands at 1 k-point): 24 s on 4 vCPUs (Intel Xeon).", "HSE06 single point with band energies (36 atoms, 3×3×3 k-mesh, bands at 2 k-points): 1.7 min on 16 vCPUs (AMD EPYC).", "HSE06 single point, 3 runs (72 atoms, 4 k-points, cell with vacuum): 14 min to 1.9 h each on 16 vCPUs (Intel Xeon), summing to 2.4 h.", "Together these used 92 vCPU-hours.", "These runs were for 5 cuts of its faces together."]}}